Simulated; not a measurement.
{"formula": "Sn6AsTe3S2", "space_group": "C2/m", "property": "electric field gradients and quadrupole couplings", "method": {"name": "r²SCAN+rVV10", "program": "dft", "known_error": "In our tests on 74 crystals, 83 quadrupole couplings of various elements lay typically 10% from the measured ones, and within 25% four times in five, though small ones can be far off."}, "notes": ["The gradients are for atoms at rest. Vzz is the tensor's principal value of largest size. A coupling is the size of eQVzz/h, for the isotope's tabulated quadrupole moment Q (Stone, IAEA, INDC(NDS)-0833, 2021). A site's number counts its element's sites in the structure's order.", "Spin–orbit coupling is left out, which can move the gradients at and beside Sn and Te. In our tests it moved some heavy elements' by next to nothing, and Bi's in Bi₂Se₃ by over half."], "caution": "Some of these results are doubtful; see the notes after them.", "structure": {"cell": {"a": 7.383, "b": 12.784, "c": 7.388, "beta": 109.37}, "sites": [["Sn", "4i", 0.2537, 0, 0.7727], ["Sn", "8j", 0.2396, 0.1652, 0.2223], ["As", "2a", 0, 0, 0], ["Te", "2d", 0, 0.5, 0.5], ["Te", "4h", 0, 0.1644, 0.5], ["S", "4g", 0, 0.3299, 0]], "relaxed_in": "r²SCAN+rVV10", "starting_structure": "a calculated one from the Alexandria database"}, "values": {"sites": {"Sn1": {"Vzz_1e21_V_per_m2": -7.82, "asymmetry": 0.01}, "Sn2": {"Vzz_1e21_V_per_m2": -7.51, "asymmetry": 0.09}, "As": {"Vzz_1e21_V_per_m2": -4.67, "asymmetry": 0.32, "Vzz_axis": "at 59° to its shortest bond (to Sn)", "isotope": "75As", "quadrupole_coupling_size_MHz": 35.1, "highest_NQR_line_MHz": 17.9}, "Te1": {"Vzz_1e21_V_per_m2": 9.36, "asymmetry": 0.03}, "Te2": {"Vzz_1e21_V_per_m2": 7.64, "asymmetry": 0.05}, "S": {"Vzz_1e21_V_per_m2": -2.01, "asymmetry": 0.24, "isotope": "33S", "quadrupole_coupling_size_MHz": 3.37, "highest_NQR_line_MHz": 1.7}}}, "ground_state": {"method": "r²SCAN+rVV10", "program": "dft", "energy_above_hull_meV_per_atom": 62, "magnetic_order": "none"}, "notes_on_the_results": {"notes": ["At As, a coarser mesh of k-points changes the gradient by 5%.", "By Löwdin's projections, As's p orbital along the axis of Vzz holds 1.26 electrons, and the two across it 1.20 each on average. These counts move charge from anions to cations, so they compare only between sites with like neighbours, and to about 0.03 electron. In our tests an imbalance of under 0.2 electron followed the gradient poorly.", "At Sn1, Sn2, Te1, Te2 and S, a coarser mesh of k-points may change the gradient by up to a quarter, or by 0.04 × 10²¹ V/m² where it is small."]}, "run_times": {"this_property": ["r²SCAN+rVV10 single point with electric field gradients, 2 runs (12 atoms): 14 s (256 k-points) and 24 s (576 k-points) on 16 vCPUs.", "r²SCAN+rVV10 single point (12 atoms, 288 k-points): 29 s on 16 vCPUs (Intel Xeon).", "Together these used 18 vCPU-minutes."]}}